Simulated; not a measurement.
{"formula": "EuSnSi3O9", "space_group": "P-6c2", "property": "Mössbauer parameters", "of": {"nucleus": "119Sn"}, "method": {"name": "r²SCAN", "program": "dft", "known_error": "In our tests its isomer shifts missed 27 measured ones by 0.12 mm/s on average, and its splittings were typically a quarter off, and too large for tin(II)."}, "notes": ["The parameters are for atoms at rest. Velocities are for the γ ray of 23.87 keV. The splitting has the sign of eQVzz, for the excited level's tabulated quadrupole moment Q of −132 mb (Stone, IAEA, INDC(NDS)-0833, 2021).", "The hyperfine field rests on the calculated magnetic order, leaves out its orbital and dipolar parts, and isn't given as a value. At Sb in Pd₂MnSb it was 15% too large (Phys. Rev. C 13, OSTI 7362589).", "The isomer shift is against CaSnO₃ or SnO₂, from the density at the nucleus by a straight line that is fitted to the measured shifts of 27 sites. How well it ranks similar crystals hasn't been tested.", "Spin–orbit coupling is left out, which can move the gradients at and beside Eu and Sn. In our tests it moved some heavy elements' by next to nothing, and Bi's in Bi₂Se₃ by over half.", "The gradients are those of the magnetic state, whose order, uneven filling of the orbitals or slight distortion can give a site a gradient or an asymmetry that the structure's symmetry forbids.", "The remaining notes are on the crystal's structure and ground state.", "r²SCAN can make the volume of a compound of divalent Eu 5% too small.", "r²SCAN puts europium's filled 4f states too high, so the real gap may be much wider than r²SCAN's.", "With spin–orbit coupling a gap in r²SCAN is usually too narrow, so it needn't be nearer the real one than the gap without.", "r²SCAN can choose the wrong magnetic order, or give one to a crystal that really has none."], "caution": "The crystal's structure or ground state is in some doubt; see the notes after the results.", "structure": {"cell": {"a": 6.609, "c": 9.894}, "sites": [["Eu", "2a", 0, 0, 0], ["Sn", "2c", "1/3", "2/3", 0], ["Si", "6k", 0.4368, 0.0501, 0.25], ["O", "6k", 0.4161, 0.2864, 0.25], ["O", "12l", 0.0872, 0.3956, 0.1133]], "relaxed_in": "r²SCAN", "starting_structure": "a guess, made by putting other elements into another crystal's structure, and relaxing or resizing it with learned potentials"}, "values": {"sites": {"Sn": {"isomer_shift_mm_per_s": -0.13, "quadrupole_splitting_mm_per_s": 0.0, "Vzz_1e21_V_per_m2": -0.031, "asymmetry": 0, "Vzz_axis": "along c", "contact_hyperfine_field_T": null}}}, "ground_state": {"method": "r²SCAN", "program": "dft", "energy_above_hull_meV_per_atom": 15, "magnetic_order": "ferromagnetic", "kind_of_order_is_decided_in_this_method": false}, "notes_on_the_results": {"notes": ["At Sn the calculation gives a contact hyperfine field of +12.4 T, counted as positive along the crystal's net spin moment.", "By Löwdin's projections, Sn's valence shell holds 0.76 s and 1.40 p electrons, of which the p orbital along the axis of Vzz holds 0.47 electrons, and the two across it 0.46 each on average. These counts move charge from anions to cations, so they compare only between sites with like neighbours, and to about 0.03 electron. In our tests an imbalance of under 0.2 electron followed the gradient poorly. In a few test crystals an s electron was worth about +3.6 mm/s of shift, and a p electron −0.4.", "The remaining notes are on the crystal's structure and ground state.", "Going by its formulas, the lowest mixture of competing phases holds more trivalent Eu than the crystal does. r²SCAN binds that ion too weakly, and so puts the crystal too low against that mixture.", "The magnetic order is undecided, since the lowest states are too close to rank with confidence."]}, "run_times": {"this_property": ["r²SCAN single point with electric field gradients (28 atoms, 144 k-points, spin-polarised): 53 s on 16 vCPUs (Intel Xeon).", "r²SCAN single point (28 atoms, 144 k-points, spin-polarised): 48 s on 16 vCPUs (Intel Xeon).", "Together these used 27 vCPU-minutes."]}}